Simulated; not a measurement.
{"material": "amorphous Si₄₉B₃₆Ti₁₅ oxide", "family": "silicate glasses and oxynitrides", "design": {"base": "Si", "second": "B", "second_percent": 36, "third": "Ti", "third_percent": 15, "fourth": null, "fourth_percent": 0, "nitrogen": 0}, "nominal_atomic_percent": {"B": 12.77, "O": 64.54, "Si": 17.38, "Ti": 5.32}, "method": "The learned potential PET-MAD-S 1.6 cooled 6 melts of about 97 atoms (starting temperature 4000 to 4400 K) at 110 to 120 K/ps, with its pressure corrected to DFT's, to 45% of their starting temperature, and then to 300 K in a few ps. r²SCAN+rVV10 then relaxed each glass's atoms and volume at 0 K. Springs kept the hot anions from pairing. So fast a quench leaves more disorder than a real glass has, and the composition may really crystallise or unmix. VASP then calculated the cells in r²SCAN+rVV10 at one k-point, without spin. A cell counts as relaxed if no force is over 0.15 eV/Å. A learned potential proposes how the ions follow a strain or a field, and directions in which it slides are pinned. That can leave one cell's modulus a fifth too high. The moduli are Voigt's averages, an upper bound. Neighbours are counted within 1.32 times the cation's usual distance to its three nearest anions, and their means are over the cations. The mean bond length averages each kind of bond's median. The formation energy is from the elements' crystals and molecules, whose runs had their own cutoff and k-meshes, with no correction. The electrons' responses are plain r²SCAN's. The spectrum is of independent electrons on a finer mesh, with the empty bands raised by HSE06's shift. Tauc's line is fitted where α is 30,000 to 200,000 per cm, and no gap is given where it ends well below the cells' lowest transitions. The index is at 633 nm, from ε∞ in a finite field, with that spectrum's dispersion.", "check_against_measurements": {"summary": "Against measurements on dense films and bulk glasses of oxides and oxynitrides, this method's mean error, and its root-mean-square error in a change, were: density 1% low and 5% (45 cases); Young's modulus 18% low and 21% (29 cases); index 1% high and 3% (34 cases); dielectric constant κ 3% low and 37% (76 cases); Tauc gap 13% low and 23% (31 cases, and 1 with no value). Over amorphous materials of all sorts, they were 1% high and 2% for 50 bond lengths, and 1% high and 13% for 53 coordination numbers. No formation energy or thermal conductivity was compared.", "properties": {"density": {"bar": "met", "least_change_taken_as_resolved": "12%"}, "Young's modulus": {"bar": "missed, with an error in a change of 21% (23% among films), against a bar of 11% and 64% for predicting no change", "least_change_taken_as_resolved": "26%"}, "refractive index": {"bar": "missed, with an error in a change of 4.1% among films, against a bar of 3.5% and 19% for predicting no change", "least_change_taken_as_resolved": "7%"}, "dielectric constant κ": {"bar": "missed, with an error in a change of 37% (45% among films), against a bar of 15% and 90% for predicting no change", "least_change_taken_as_resolved": "57%"}, "Tauc gap": {"bar": "missed, with an error in a change of 23%, against a bar of 9% and 39% for predicting no change", "least_change_taken_as_resolved": "26%"}, "mean bond length": {"bar": "missed, with an error in a change of 2.7% among films, against a bar of 2% and 22% for predicting no change", "least_change_taken_as_resolved": "4%"}, "mean coordination number": {"bar": "missed, with an error in a change of 13% (15% among films), against a bar of 10% and 69% for predicting no change", "least_change_taken_as_resolved": "17%"}}}, "density_g_per_cm3": {"mean": 2.275, "standard_error": 0.058, "cells": 6}, "youngs_modulus_gpa": {"mean": 48.58, "standard_error": 4.461, "cells": 6}, "refractive_index": {"mean": 1.56, "standard_error": 0.019, "cells": 4}, "static_dielectric_constant": {"mean": 4.631, "standard_error": 0.251, "cells": 4}, "tauc_gap_ev": {"mean": 4.825, "standard_error": 0.407, "cells": 4}, "mean_coordination": {"mean": 3.725, "standard_error": 0.022, "cells": 6}, "mean_bond_length_angstrom": {"mean": 1.582, "standard_error": 0.003, "cells": 6}, "formation_energy_ev_per_atom": {"mean": -2.859, "standard_error": 0.012, "cells": 6}, "reuss_lower_bound_on_youngs_modulus_gpa": 38.237, "neighbours": {"B": {"O": {"number": 3.014, "median_distance_angstrom": 1.368}}, "O": {"B": {"number": 0.592, "median_distance_angstrom": 1.368}, "Si": {"number": 1.088, "median_distance_angstrom": 1.62}, "Ti": {"number": 0.366, "median_distance_angstrom": 1.818}}, "Si": {"O": {"number": 4.02, "median_distance_angstrom": 1.62}}, "Ti": {"O": {"number": 4.452, "median_distance_angstrom": 1.818}}}, "spectrum": {"note": "Near and below the gap it includes the defect states that so fast a quench leaves.", "photon_energy_ev": [3.8, 4.3, 4.8, 5.3, 5.8, 6.3, 6.8, 7.3, 7.8], "epsilon_2": [0.001, 0.004, 0.02, 0.136, 0.482, 1.027, 1.046, 1.03, 1.015]}, "notes_on_the_results": {"remarks": ["HSE06's highest filled and lowest empty levels at Γ, which may be a defect's, lie 4.14, 5.62, 3.89, 4.93 eV apart in the cells. It puts the six levels on each side of the gap 1.34 eV further apart, on average, than r²SCAN does.", "Tauc's line is fitted to the cells' mean r²SCAN spectrum of independent electrons, raised by that much, where α is 30,000 to 200,000 cm⁻¹. α first reaches 10,000 cm⁻¹ at 5.15 eV and 100,000 cm⁻¹ at 5.90 eV.", "The cells' own indices are 1.565, 1.509, 1.566, 1.600, and those cells' mean density is 2.235 g/cm³."]}, "run_times": ["melt and quench on the learned potential PET-MAD-S 1.6 (with VASP's single points, to correct its pressure), 6 runs (96 to 101 atoms): 5,285 to 8,121 s each on 4 vCPUs (AMD EPYC).", "r²SCAN+rVV10 relaxation in VASP, 6 runs (96 to 101 atoms): 297 to 1,071 s each on 16 vCPUs (AMD EPYC, Intel Xeon).", "r²SCAN response to a field in VASP, 4 runs (96 to 101 atoms): 1,435 to 1,966 s each on 16 vCPUs (AMD EPYC).", "r²SCAN response to a field in VASP (again, by damped steps, as the Born charges had missed their sum rule), 3 runs (96 to 99 atoms): 1,664 to 2,841 s each on 16 vCPUs (AMD EPYC, Intel Xeon).", "r²SCAN+rVV10 force constants in VASP, 4 runs (96 to 101 atoms): 453 to 1,865 s each on 16 vCPUs (AMD EPYC, Intel Xeon).", "r²SCAN+rVV10 elastic constants in VASP, 6 runs (96 to 101 atoms): 713 to 1,434 s each on 16 vCPUs (AMD EPYC, Intel Xeon).", "HSE06 levels in VASP, 4 runs (96 to 101 atoms): 152 to 199 s each on 16 vCPUs (AMD EPYC, Intel Xeon).", "r²SCAN optical spectrum in VASP, 4 runs (96 to 101 atoms): 482 to 641 s each on 16 vCPUs (AMD EPYC)."]}